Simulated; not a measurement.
{"formula": "SrBi2O6", "space_group": "P6_3/mcm", "property": "lattice thermal conductivity", "of": {"temperature_K": 300}, "method": {"name": "the phonons' Boltzmann equation with three-phonon, four-phonon and isotope scattering, and wave-like tunnelling between branches, on forces from r²SCAN", "program": "The DFT code, phono3py 4.13 and FourPhonon 1.3, with our own scripts for the force constants", "known_error": "In our test of r²SCAN near 300 K on 44 crystals that are bonded in three dimensions, it lay typically 13% above single crystals' measured values and 50% above polycrystals', and one in ten was off by a factor of 2."}, "notes": ["The crystal is taken as perfectly ordered, and any mixing of its elements on one kind of site, as in a solid solution, would usually lower the conductivity, and greatly if their masses differ widely.", "The conductivity is a mean over directions, for the perfect lattice as it is at 0 K, whether or not that survives to this temperature.", "The force constants were fitted to the forces in 52 randomly displaced supercells, with Born charges found by perturbation theory with r²SCAN.", "The strongest bonds set the cubic forces' share, which says little of a loosely held atom.", "The carriers' medians are weighted by the heat that each mode carries, and that of the free path needn't be the product of the other two. These medians follow whichever modes still carry the heat, so more scattering can raise them.", "The carriers' speed along a direction is only its part that way, and the figures that name no direction are of the mean.", "Branches are counted from the lowest at each wavevector.", "The phonons' mesh has 405 wavevectors, and a listed mode's share of the heat is that of all its equivalent wavevectors together. The modes nearest Γ also stand for the longer waves that the mesh misses, so their shares, and those of the lowest frequencies, depend on the mesh.", "Tunnelling between branches is in the conductivity, and is left out of the shares of the heat and of the medians.", "The grains' walls are taken to scatter every phonon. The values by axis within one grain have the bulk crystal's tunnelling.", "Wavevectors q are in the reciprocal axes of the conventional cell.", "The vibrations are calculated without spin–orbit coupling, which can shift them with such heavy atoms.", "The remaining notes are on the crystal's structure and ground state.", "The gap in r²SCAN is typically 20 to 30% too narrow, by our tests."], "caution": "Some of these results are doubtful; see the notes after them.", "values": {"conductivity_W_per_m_K": 5.8, "conductivity_by_axis_W_per_m_K": {"a": 7.0, "b": 7.0, "c": 3.3}, "isotopically_pure_conductivity_W_per_m_K": 5.8, "conductivity_in_100_nm_grains_W_per_m_K": 3.6, "conductivity_by_axis_within_one_100_nm_grain_W_per_m_K": {"a": 4.1, "b": 4.1, "c": 2.4}, "frequency_below_which_heat_is_carried_in_100_nm_grains_cm-1": {"50%": 65, "90%": 233}, "percent_of_heat_by_the_lowest_three_branches_in_100_nm_grains": 37, "lattice_thermal_diffusivity_mm2_per_s": 2.8, "isochoric_heat_capacity_MJ_per_m3_K": 2.05, "heat_carriers": {"median_free_path_nm": 51, "median_speed_km_per_s": 2.2, "median_lifetime_ps": 18, "percent_of_heat_capacity_that_carries_half_the_heat": 0.9}, "heat_carriers_along_the_best_direction": {"median_speed_km_per_s": 1.9, "median_lifetime_ps": 18, "percent_of_heat_capacity_that_carries_half_the_heat": 0.47}, "heat_carriers_along_the_worst_direction": {"median_speed_km_per_s": 1.4, "median_lifetime_ps": 16, "percent_of_heat_capacity_that_carries_half_the_heat": 0.77}, "frequency_below_which_heat_is_carried_cm-1": {"50%": 46, "90%": 164}, "percent_of_heat_by_frequency_cm-1": {"0 to 50": 53, "50 to 100": 31, "100 to 150": 5, "150 to 200": 3, "200 to 250": 2, "250 to 300": 2, "over 300": 3}, "percent_of_heat_by_branch": {"1": 10, "2": 26, "3": 16, "4": 10, "5": 11, "6": 5, "7 to 54": 22}, "modes_that_carry_the_most_heat": [{"branch": 3, "at": "q = (1/9, 0, 0)", "equivalent_wavevectors": 6, "frequency_cm-1": 38, "speed_km_per_s": 4.9, "lifetime_ps": 66, "percent_of_heat": 11.3}, {"branch": 2, "at": "q = (1/9, 0, 0)", "equivalent_wavevectors": 6, "frequency_cm-1": 18, "speed_km_per_s": 2.2, "lifetime_ps": 260, "percent_of_heat": 9.3}, {"branch": 4, "at": "q = (1/9, 0, 1/5)", "equivalent_wavevectors": 12, "frequency_cm-1": 41, "speed_km_per_s": 4.0, "lifetime_ps": 22, "percent_of_heat": 4.1}, {"branch": 5, "at": "q = (1/9, 1/9, 1/5)", "equivalent_wavevectors": 12, "frequency_cm-1": 65, "speed_km_per_s": 4.1, "lifetime_ps": 18, "percent_of_heat": 2.9}, {"branch": 2, "at": "q = (1/9, 0, 2/5)", "equivalent_wavevectors": 12, "frequency_cm-1": 34, "speed_km_per_s": 2.4, "lifetime_ps": 54, "percent_of_heat": 2.7}, {"branch": 2, "at": "q = (1/9, 0, 1/5)", "equivalent_wavevectors": 12, "frequency_cm-1": 23, "speed_km_per_s": 2.4, "lifetime_ps": 37, "percent_of_heat": 2.5}, {"branch": 2, "at": "q = (1/9, 1/9, 0)", "equivalent_wavevectors": 6, "frequency_cm-1": 30, "speed_km_per_s": 2.2, "lifetime_ps": 91, "percent_of_heat": 2.2}, {"branch": 5, "at": "q = (2/9, 0, 1/5)", "equivalent_wavevectors": 12, "frequency_cm-1": 74, "speed_km_per_s": 4.2, "lifetime_ps": 14, "percent_of_heat": 2.1}], "heat_capacity_weighted_anharmonic_linewidth_percent_of_frequency": 1.4, "cubic_forces_at_classical_thermal_displacements_percent_of_harmonic": 15, "four_phonon_percent_of_heat_carrying_phonons_scattering": 7, "tunnelling_percent_of_conductivity": 3}, "structure": {"cell": {"a": 5.547, "c": 10.947}, "sites": [["Sr", "2a", 0, 0, 0.25], ["Bi", "4d", "1/3", "2/3", 0], ["O", "12k", 0.3694, 0, 0.1068]], "relaxed_in": "r²SCAN", "starting_structure": "a guess, made by putting other elements into another crystal's structure, and relaxing or resizing it with learned potentials"}, "ground_state": {"method": "r²SCAN", "program": "dft", "energy_above_hull_meV_per_atom": 31, "magnetic_order": "none"}, "notes_on_the_results": {"notes": ["The conductivity would be 8% higher without four-phonon scattering, and 1% higher in the relaxation-time approximation.", "Our own correction for the longest sound waves, which phono3py's mesh samples poorly, gives 14% of the conductivity.", "Tunnelling isn't calculated again for the mean values without four-phonon scattering, with one isotope of each element and in grains, but is held at 0.20 W/(m K).", "By the fitted force constants, the lowest optical mode at Γ is 40 cm⁻¹, moving the atoms mostly perpendicular to c, with 81% of its kinetic energy on Bi and 19% on O; and the lowest mode of the waves that double the cell, at A, is 26 cm⁻¹, moving the atoms mostly perpendicular to c, with 74% of its kinetic energy on Bi and 17% on O. Under 40 cm⁻¹ the fit can be off by tens of cm⁻¹, and can hide a weak instability.", "A separate calculation of its harmonic spectrum, by frozen waves, found no imaginary mode at its own wavevectors.", "The remaining notes are on the crystal's structure and ground state.", "Another structure of this formula, a measured one (COD 1544910) in space group P-31m, lies 10 meV per atom below the crystal."]}, "run_times": {"this_property": ["Drawing of randomly displaced supercells: 1 s on 4 vCPUs (AMD EPYC).", "r²SCAN single point, 56 runs: from 10 s (54 atoms, 2×2×2 k-mesh) to 35 s (90 atoms, 12 k-points) on 16 vCPUs (AMD EPYC), summing to 20 min.", "r²SCAN DFPT permittivity and Born charges with their ground state (18 atoms, 75 k-points, further k-points of its own for the field's response): 27 s on 16 vCPUs (AMD EPYC).", "phono3py and FourPhonon, phonon Boltzmann transport with three-phonon scattering and randomly sampled four-phonon processes, after a fit of force constants to given forces (18 atoms, 405 three-phonon q-points): 2.9 min on 16 vCPUs (AMD EPYC).", "Together these used 6.2 vCPU-hours."]}}